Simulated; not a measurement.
{"title": "SiH₂Cl₂(g) → SiH₂Cl* + Cl*, at two top atoms that face each other across a trough (bare Ga and bare N) on GaN(10-10)", "sort": "dissociative adsorption", "process": "epitaxy on GaN from the vapour, or its doping, pretreatment or contamination", "equation": "SiH₂Cl₂(g) → SiH₂Cl* + Cl*", "surface": "GaN(10-10): the unreconstructed m-plane. It is clean. The site is two top atoms that face each other across a trough (Ga and N), which are bare. In the equation, * marks a group on the surface.", "molecules": ["dichlorosilane"], "series": [{"series": "dissociative adsorption, as the reaction changes (crystal: GaN; face: (10-10); cover of the other sites: none; at two top atoms that face each other across a trough (bare Ga and bare N))", "what_changes": "the reaction", "here": "SiH₂Cl₂(g) → SiH₂Cl* + Cl*"}, {"series": "dissociative adsorption, as the site changes (reaction: SiH₂Cl₂(g) → SiH₂Cl* + Cl*; crystal: GaN; face: (10-10); cover of the other sites: none)", "what_changes": "the site", "here": "at two top atoms that face each other across a trough (bare Ga and bare N)"}, {"series": "dissociative adsorption, as the crystal changes (reaction: SiH₂Cl₂(g) → SiH₂Cl* + Cl*; face: (10-10); cover of the other sites: none; site: two top atoms that face each other across a trough)", "what_changes": "the crystal", "here": "GaN, at two top atoms that face each other across a trough (bare Ga and bare N)"}], "method": {"slab": "The slab has 6 atomic layers, and was built at the bulk's r²SCAN+rVV10 lattice constants. Its lowest two layers are held, as is the underside's ending of H. The top's reconstruction and cover were chosen, and weren't tested against others. For this record DFT relaxed all but the 48 held atoms of the slab's 112 (Ga₄₈N₄₈H₁₆), in a periodic cell of 12.71 by 10.35 Å at 90° (1.32 nm²) that is 25 Å high.", "dft": "Plane-wave PAW DFT in our DFT code, with a cutoff of 510 eV (around which the plane waves fade out), a 2×2 mesh of k-points shifted from Γ by 0.5 and 0.5 of a step, Gaussian smearing of 0.02 eV and a dipole correction. Each gas is one molecule in a box, at the same cutoff. Structures were converged on r²SCAN+rVV10's own forces, to 0.03 eV/Å unless a doubt says otherwise, by our optimiser, in which a learned potential only chooses the next point. Each energy is then a single point with a search for lower electronic states, magnetic ones included. The values in HSE06-D3(BJ), rev-vdW-DF2, RPBE and ωB97M-V are such single points on r²SCAN+rVV10's structures, and not those methods' own minima or saddles. RPBE has no dispersion term, so can put a state that dispersion binds, as it does a large adsorbed molecule, far too high.", "search": "Paths were searched with the potential PET-MAD (PET-MAD-S 1.6, learned from r²SCAN without spin), with D3(BJ) added. From 2 choices of reacting atoms it relaxed 96 poses with the bonds half made, tried to climb from 5 of them to saddles, and drove the bonds from 26 other starts, and found 7 paths, repeats included. The choices were of these sorts: SiH₂Cl goes to the Ga atom and Cl to the N atom; SiH₂Cl goes to the N atom and Cl to the Ga atom. 2 of the lowest paths were then tried in DFT. The record gives one that runs downhill from the gas if there is one, and otherwise the lowest, preferring those without side reactions. Each saddle has a negative curvature in DFT, and was followed down on both sides. A lower path, or another reaction altogether, may exist. Any barrier between the gas and the path's start wasn't searched for in DFT.", "zero_point_terms": "They are harmonic, from the vibrations of 13 atoms at and around the reacting bonds, with all the others held. Each is for r²SCAN+rVV10's own states, and needn't suit a method whose value is between others.", "warnings": "The optimiser's points go through the program's interface for dynamics, which can warn of a trajectory's energy whenever the search jumps to an unrelated structure. A real change of electronic state at a given structure shows against its single point, and is then listed as a doubt."}, "known_errors": ["This sort of step missed our check against measurements. Against 3 measured activation energies of hydrides' and HCl's sticking on Si(001) and Ge(001), with zero-point terms added and the lowest of our mechanisms for each, r²SCAN+rVV10 was off by 0.33 eV on average (98% of their mean size), and too low in each. On the same structures the error was 0.26 eV (77%) in HSE06-D3(BJ), 0.21 eV (62%) in rev-vdW-DF2, 0.19 eV (57%) in RPBE. An apparent activation energy of sticking is only a rough measure of the saddle's energy from the gas.", "In 94 random steps of this kind, a second search with two to four times the tries found a path more than 0.1 eV lower, or one with no barrier, in 6, where barriers averaged 1.0 eV. Six slower ones hadn't ended, and neither search can find a mechanism that wasn't among its routes.", "On our structures, mostly of non-metals, VASP's single points repeated 133 of r²SCAN+rVV10's barriers to 0.008 eV on average (1% of their mean size), and 159 reaction energies to 0.012 eV (1%). A finer k-mesh moved such values by under 0.01 eV on average (under 1%), and by 0.17 eV at most.", "Energies are electronic ones, extrapolated to no smearing, with no zero-point, thermal or entropy terms and no spin–orbit coupling. They hold for this slab and coverage, and the slab's size wasn't varied for this case."], "doubts": ["Some of these results are doubtful; see the notes after them."], "reacting_bonds": {"site_and_mechanism": "SiH₂Cl goes to the Ga atom and Cl to the N atom", "bonds_to_form": ["Si113–Ga2", "Cl114–N14"], "bonds_to_break": ["Si113–Cl114"]}, "outcome": "One saddle was found on the path.", "values": [{"quantity": "barrier"}, {"quantity": "saddle's energy from the gas"}, {"quantity": "reverse barrier"}, {"quantity": "largest rise"}, {"quantity": "adsorption energy", "definition": "The energy of the path's start less that of the reactants apart. It's negative where the gas binds, before it reacts. Only places near the reacting sites were searched.", "eV": {"r²SCAN+rVV10": -0.75, "HSE06-D3(BJ)": -0.86, "rev-vdW-DF2": -0.6, "RPBE": 0.2, "ωB97M-V": -0.8}, "agreement": "The slab's 4 methods with dispersion agree on the sign, and span 0.26 eV, or 35% of r²SCAN+rVV10's value. RPBE, without dispersion, has the opposite sign to r²SCAN+rVV10.", "zero_point_term_to_add_eV": {"r²SCAN+rVV10": 0.02}}, {"quantity": "reaction energy"}], "states": {"about": "All of these are r²SCAN+rVV10's, unless a key names another method. An atom's number is its place in the cell, and a bonded neighbour is any atom within about 1.3 times the sum of the covalent radii, which at a saddle can be a mere contact. Energies count from the surface before the step, with any arriving gas far away. An imaginary wavenumber is from DFT's curvature along a direction that the optimiser's model gave, so its size is a lower limit. Stiff vibrations are the harmonic ones above 1300 cm⁻¹, of the atoms around the reacting bonds alone. A slab's gap and edges are those of the whole thin slab at its k-points, surface states and underside included, so they aren't the material's own. Those points omit Γ, so they can overstate even the slab's gap, and serve only to compare states. Where a molecule has no bound empty level, its LUMO is a state of its box. The dipole is the whole cell's, and is positive where its positive end is on top.", "in_order": [{"state": "the surface before the step", "is": "a minimum", "bonded_neighbours_Å": {"Ga2": "N6 1.81, N22 1.90, N23 1.90", "N14": "Ga10 1.81, Ga18 1.88, Ga19 1.88"}, "bader_charges_e": {"Ga2": 1.55, "N14": -1.59}, "gap_eV": {"r²SCAN+rVV10": 2.66, "HSE06-D3(BJ)": 3.49}, "band_edges_from_the_vacuum_eV": {"r²SCAN+rVV10": {"highest_filled": -5.93, "lowest_empty": -3.26}, "HSE06-D3(BJ)": {"highest_filled": -6.32, "lowest_empty": -2.84}}, "dipole_e_Å": 0.14}, {"state": "the arriving gas", "is": "a molecule of SiH₂Cl₂", "lengths_Å": {"Si113–Cl114": 2.04}, "stiff_vibrations_per_cm": [2268, 2280], "bonded_neighbours_Å": {"Si113": "H116 1.47, H117 1.47, Cl114 2.04, Cl115 2.04", "Cl114": "Si113 2.04"}, "bader_charges_e": {"Si113": 2.91, "Cl114": -0.78}, "homo_lumo_gap_eV": {"r²SCAN+rVV10": 7.38, "HSE06-D3(BJ)": 8.03}}, {"state": "the path's start", "is": "a minimum", "energy_eV": -0.75, "lengths_Å": {"Si113–Ga2": 3.62, "Cl114–N14": 3.5, "Si113–Cl114": 2.07}, "stiff_vibrations_per_cm": [2280, 2319], "bonded_neighbours_Å": {"Ga2": "N6 1.82, N22 1.91, N23 1.91, Cl114 2.73", "N14": "Ga10 1.81, Ga18 1.89, Ga19 1.89", "Si113": "H116 1.47, H117 1.47, Cl115 2.07, Cl114 2.07", "Cl114": "Si113 2.07, Ga2 2.73"}, "bader_charges_e": {"Ga2": 1.59, "N14": -1.59, "Si113": 2.87, "Cl114": -0.76, "sum over the atoms from the gas": 0.05}, "gap_eV": {"r²SCAN+rVV10": 2.67, "HSE06-D3(BJ)": 3.5}, "dipole_e_Å": 0.7, "other_bonds_since_the_reactants": "Ga2–Cl114 and Ga3–Cl115 formed"}, {"state": "the saddle", "is": "a saddle", "energy_eV": 2.01, "lengths_Å": {"Si113–Ga2": 2.72, "Cl114–N14": 1.95, "Si113–Cl114": 2.77}, "angles_deg": {"Cl114–Si113–Ga2": 58, "Si113–Cl114–N14": 149}, "imaginary_wavenumber_per_cm": 297, "stiff_vibrations_per_cm": [2172, 2193], "bonded_neighbours_Å": {"Ga2": "N6 1.87, N23 1.97, N22 2.00, Cl114 2.64, Si113 2.72", "N14": "Ga10 1.89, Ga18 1.97, Ga19 1.99, Cl114 1.95", "Si113": "H116 1.49, H117 1.49, Cl115 2.19, Ga2 2.72", "Cl114": "N14 1.95, Ga2 2.64"}, "bader_charges_e": {"Ga2": 1.5, "N14": -1.23, "Si113": 1.84, "Cl114": -0.2, "sum over the atoms from the gas": -0.42}, "gap_eV": {"r²SCAN+rVV10": 1.53, "HSE06-D3(BJ)": 2.19}, "dipole_e_Å": 0.16, "other_bonds_since_the_reactants": "Ga3–Cl115 formed"}, {"state": "the path's end", "is": "a minimum", "lengths_Å": {"Si113–Ga2": 2.43, "Cl114–N14": 1.8, "Si113–Cl114": 3.5}, "stiff_vibrations_per_cm": [2205, 2221], "bonded_neighbours_Å": {"Ga2": "N6 1.88, N22 2.00, N23 2.00, Si113 2.43", "N14": "Cl114 1.80, Ga10 1.92, Ga18 1.98, Ga19 1.99", "Si113": "H116 1.48, H117 1.48, Cl115 2.18, Ga2 2.43", "Cl114": "N14 1.80, Ga10 2.62"}, "bader_charges_e": {"Ga2": 1.34, "N14": -1.14, "Si113": 1.84, "Cl114": -0.08, "sum over the atoms from the gas": -0.33}, "gap_eV": {"r²SCAN+rVV10": 2.01, "HSE06-D3(BJ)": 2.92}, "dipole_e_Å": 0.19, "other_bonds_since_the_reactants": "Ga3–Cl115 and Ga10–Cl114 formed"}]}, "structures": {"about": "Positions in Å of the reacting groups and the atoms that hold them, with the vacuum along +z. The slab is periodic in its plane, so two bonded atoms may be printed a cell apart. The minima and saddles are r²SCAN+rVV10's.", "the path's start": "Ga2 4.76 2.71 13.69; Ga3 7.95 2.71 13.68; N6 4.77 4.52 13.90; Ga10 4.77 -2.45 13.62; N14 4.76 -0.67 13.89; Ga18 3.18 -0.04 13.08; Ga19 6.35 -0.04 13.09; N22 3.18 1.91 13.00; N23 6.35 1.91 13.00; Si113 6.37 2.93 16.93; Cl114 4.70 1.88 16.29; Cl115 8.00 1.85 16.28; H116 6.38 4.26 16.31; H117 6.37 2.87 18.40", "the saddle": "Ga2 4.81 2.71 13.98; Ga3 7.94 2.68 13.81; N6 4.76 4.57 13.85; Ga10 4.76 -2.63 13.65; N14 4.76 -0.75 13.82; Ga18 3.12 0.00 13.01; Ga19 6.42 0.00 13.01; N22 3.22 1.93 13.04; N23 6.35 1.92 13.02; Si113 5.78 2.77 16.51; Cl114 4.81 0.45 15.35; Cl115 7.81 2.02 16.15; H116 6.04 4.21 16.78; H117 5.55 2.15 17.85", "the path's end": "Ga2 4.79 2.68 14.01; Ga3 7.92 2.68 13.80; N6 4.76 4.56 13.83; Ga10 4.77 -2.66 13.56; N14 4.77 -0.75 13.77; Ga18 3.10 0.01 13.03; Ga19 6.45 0.02 13.02; N22 3.21 1.93 13.04; N23 6.34 1.93 12.99; Si113 5.45 2.38 16.32; Cl114 4.77 -0.97 15.55; Cl115 7.55 1.86 16.13; H116 5.52 3.69 17.02; H117 5.01 1.38 17.33"}, "notes_on_the_results": {"doubts": ["Off the path, the search met a minimum at -3.29 eV in r²SCAN+rVV10, in which bonds have already changed (Ga3–Cl115 and N7–Si113 formed, and Si113–Cl115 parted). So there may be an easier way, and no value counts from it."]}, "run_times": ["relaxations with the learned potential PET-MAD and D3(BJ) (112 atoms): 22 s on 8 vCPUs (Intel Xeon).", "search for the step's paths with the learned potential PET-MAD and D3(BJ) (117 atoms): 5,813 s on 16 vCPUs (AMD EPYC).", "r²SCAN+rVV10 relaxation in our DFT code, with the learned potential PET-MAD choosing the steps, 2 runs (112 to 117 atoms): 55 to 75 s each on 16 vCPUs (AMD EPYC).", "r²SCAN+rVV10 single point in our DFT code, with a search for lower electronic states, 5 runs (112 to 117 atoms): 89 to 183 s each on 16 vCPUs (AMD EPYC).", "r²SCAN+rVV10 relaxation of a molecule in our DFT code, with the learned potential PET-MAD choosing the steps (5 atoms): 17 s on 8 vCPUs (AMD EPYC).", "r²SCAN+rVV10 single point of a molecule in our DFT code, with a search for lower electronic states (5 atoms): 21 s on 8 vCPUs (AMD EPYC).", "r²SCAN+rVV10 search for saddles and their ends in our DFT code, with the learned potential PET-MAD choosing the steps (117 atoms): 1,194 s on 16 vCPUs (Intel Xeon).", "rev-vdW-DF2 single point of a molecule in our DFT code, with a search for lower electronic states (5 atoms): 11 s on 8 vCPUs (AMD EPYC).", "RPBE single point of a molecule in our DFT code, with a search for lower electronic states (5 atoms): 7 s on 8 vCPUs (AMD EPYC).", "HSE06-D3(BJ) single point of a molecule in our DFT code, with a search for lower electronic states (5 atoms): 16 s on 8 vCPUs (AMD EPYC).", "ωB97M-V single point of a molecule in our DFT code, with a search for lower electronic states (5 atoms): 42 s on 8 vCPUs (AMD EPYC).", "rev-vdW-DF2 single point in our DFT code, with a search for lower electronic states, 2 runs (112 to 117 atoms): 70 to 89 s each on 16 vCPUs (AMD EPYC).", "RPBE single point in our DFT code, with a search for lower electronic states, 2 runs (112 to 117 atoms): 53 to 110 s each on 16 vCPUs (AMD EPYC, Intel Xeon 6975P-C).", "HSE06-D3(BJ) single point in our DFT code, with a search for lower electronic states (112 atoms): 26 s on one H200.", "ωB97M-V single point in our DFT code, with a search for lower electronic states (112 atoms): 59 s on one H200.", "rev-vdW-DF2 single points on 3 structures in our DFT code, with a search for lower electronic states (117 atoms): 262 s on 16 vCPUs (AMD EPYC).", "RPBE single points on 3 structures in our DFT code, with a search for lower electronic states (117 atoms): 219 s on 16 vCPUs (AMD EPYC).", "HSE06-D3(BJ) single points on 3 structures in our DFT code, with a search for lower electronic states (117 atoms): 75 s on one H100.", "ωB97M-V single points on 3 structures in our DFT code, with a search for lower electronic states (117 atoms): 196 s on one H100.", "r²SCAN+rVV10 force constants by finite differences in our DFT code, 5 runs (112 to 117 atoms): 834 to 2,503 s each on 16 vCPUs (AMD EPYC, AMD EPYC 9755, Intel Xeon).", "r²SCAN+rVV10 force constants by finite differences in our DFT code (5 atoms): 58 s on 8 vCPUs (AMD EPYC).", "HSE06-D3(BJ) single point in our DFT code, with a search for lower electronic states (117 atoms): 27 s on one H100.", "ωB97M-V single point in our DFT code, with a search for lower electronic states (117 atoms): 64 s on one H100."]}